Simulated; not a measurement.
{"formula": "C18H14N2O2", "space_group": "P-1", "property": "orbital make-up of the electronic states", "method": {"name": "r²SCAN+rVV10, with Löwdin's projections of the states", "program": "our DFT code", "known_error": "In our tests on 61 crystals, our DFT code and VASP agreed within 0.05 eV on a centre and 1 point on a share nine times in ten, but another choice of orbitals often changes a share by 10 to 60% of itself, and typically moves a centre by 0.1 eV, or by 0.3 for an early metal's d and 0.7 for a metal's p."}, "notes": ["Our DFT code projects the states on free atoms' orbitals, made orthogonal by Löwdin's method, and our own script averages over energy, so counts and shares are approximate.", "A shell's centre is the mean energy of the middle 80% of its filled states, over all its element's atoms, and its marks are the means around their 10% and 90% points. Its count includes its share of the bonds, so a formally empty shell has one too.", "Energies are from the valence-band top, and states are counted down to −12 eV. A shell may have gaps between its marks, so its centre is a mean and needn't be a level. Weight in a distant band can pull a mark far out, and the centre too.", "The shares of the highest filled and the lowest empty state are means over any states that are degenerate with them. Those within 0.3 eV can differ, since a flatter band nearby can outweigh that state.", "The rest of the states lies in shells that aren't named, such as most elements' outer s, or in no orbital, as between the atoms.", "The remaining notes are on the crystal's structure and ground state.", "In a crystal of molecules, the gap in r²SCAN+rVV10 was typically 35 to 45% narrower than by G₀W₀ in our tests."], "caution": "Some of these results are doubtful; see the notes after them.", "values": {"filled_shells": {"C 2p": {"electrons_per_atom": 2.7, "centre_eV": -5.46, "lower_mark_eV": -9.8, "upper_mark_eV": -1.7}, "H 1s": {"electrons_per_atom": 0.7, "centre_eV": -6.55, "lower_mark_eV": -10.0, "upper_mark_eV": -3.4}, "O 2p": {"electrons_per_atom": 4.4, "centre_eV": -4.52, "lower_mark_eV": -8.3, "upper_mark_eV": -1.5}, "N 2p": {"electrons_per_atom": 3.5, "centre_eV": -6.11, "lower_mark_eV": -10.9, "upper_mark_eV": -0.7}}, "shares_within_0.3_eV_of_the_valence_band_top_percent": {"C 2p": 58, "N 2p": 32, "O 2p": 5, "H 1s": 1, "the rest": 3}, "shares_within_0.3_eV_of_the_conduction_band_bottom_percent": {"C 2p": 75, "O 2p": 13, "N 2p": 4, "H 1s": 1, "the rest": 7}, "shares_of_the_highest_filled_state_percent": {"C 2p": 56, "N 2p": 33, "O 2p": 6, "H 1s": 1, "the rest": 3}, "shares_of_the_lowest_empty_state_percent": {"C 2p": 74, "O 2p": 15, "N 2p": 3, "H 1s": 1, "the rest": 7}}, "structure": {"cell": {"a": 5.425, "b": 8.504, "c": 14.934, "alpha": 84.85, "beta": 86.51, "gamma": 74.69}, "sites": [["C", "2i", 0.0318, 0.3809, 0.3884], ["C", "2i", 0.0547, 0.8609, 0.2786], ["C", "2i", 0.0649, 0.1118, 0.3415], ["C", "2i", 0.07, 0.1812, 0.0871], ["C", "2i", 0.109, 0.6808, 0.1632], ["C", "2i", 0.1545, 0.2525, 0.3372], ["C", "2i", 0.1427, 0.9017, 0.6006], ["C", "2i", 0.1701, 0.1808, 0.013], ["C", "2i", 0.1628, 0.0839, 0.7902], ["C", "2i", 0.1795, 0.6296, 0.5559], ["C", "2i", 0.224, 0.713, 0.2381], ["C", "2i", 0.2188, 0.5471, 0.1146], ["C", "2i", 0.2281, 0.0565, 0.5935], ["C", "2i", 0.2639, 0.7711, 0.5504], ["C", "2i", 0.2921, 0.1907, 0.924], ["C", "2i", 0.4552, 0.613, 0.2656], ["C", "2i", 0.4518, 0.4451, 0.1433], ["C", "2i", 0.4299, 0.5227, 0.7828], ["H", "2i", -0.0199, 0.1828, 0.1526], ["H", "2i", 0.0989, 0.4907, 0.3839], ["H", "2i", 0.1288, 0.5211, 0.057], ["H", "2i", 0.2308, 0.1053, 0.5233], ["H", "2i", 0.2745, 0.5292, 0.5158], ["H", "2i", 0.3195, 0.2593, 0.2937], ["H", "2i", 0.2502, 0.6037, 0.7611], ["H", "2i", 0.3291, 0.9955, 0.2474], ["H", "2i", 0.3683, 0.2986, 0.9156], ["H", "2i", 0.4209, 0.0341, 0.6188], ["H", "2i", 0.4248, 0.7813, 0.5055], ["H", "2i", 0.4524, 0.083, 0.9151], ["H", "2i", 0.4606, 0.6626, 0.8923], ["H", "2i", 0.4548, 0.362, 0.6762], ["O", "2i", 0.0557, 0.1876, 0.6383], ["O", "2i", 0.3426, 0.9617, 0.7893], ["N", "2i", 0.1203, 0.1981, 0.8519], ["N", "2i", 0.185, 0.9817, 0.2913]], "relaxed_in": "r²SCAN+rVV10", "starting_structure": "a measured one from the Crystallography Open Database"}, "ground_state": {"method": "r²SCAN+rVV10", "program": "our DFT code", "energy_above_hull_meV_per_atom": 267, "magnetic_order": "none"}, "notes_on_the_results": {"notes": ["What a shell has below the lowest energy that is counted, as in the 2s bands of N, O and F, is left out, so its count can be short. That limit may run through a band here, so the marks and centres of N 2p may depend on it.", "The remaining notes are on the crystal's structure and ground state.", "Its volume ends 6% smaller than in the measured structure from which it began. The calculation leaves out thermal and zero-point expansion."]}, "run_times": {"this_property": ["Our DFT code, r²SCAN+rVV10 single point with density of states (72 atoms, 45 k-points, 308-point k-mesh for the density of states): 5.0 min on 16 vCPUs (Intel Xeon)."]}}